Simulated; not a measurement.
{"formula": "Mn3Ir", "space_group": "Cmcm", "property": "orbital make-up of the electronic states", "method": {"name": "r²SCAN, with Löwdin's projections of the states", "program": "our DFT code", "known_error": "In our tests on 61 crystals, our DFT code and VASP agreed within 0.05 eV on a centre and 1 point on a share nine times in ten, but another choice of orbitals often changes a share by 10 to 60% of itself, and typically moves a centre by 0.1 eV, or by 0.3 for an early metal's d and 0.7 for a metal's p."}, "notes": ["Our DFT code projects the states on free atoms' orbitals, made orthogonal by Löwdin's method, and our own script averages over energy, so counts and shares are approximate.", "A shell's centre is the mean energy of the middle 80% of its filled states, over all its element's atoms, and its marks are the means around their 10% and 90% points. Its count includes its share of the bonds, so a formally empty shell has one too.", "Energies are from the Fermi level, and states are counted down to −12 eV. A shell may have gaps between its marks, so its centre is a mean and needn't be a level. Weight in a distant band can pull a mark far out, and the centre too.", "Densities of states are of both spins, and are converged to about 5%, except beside narrow peaks and in dips. Those at the Fermi level are averaged over about 0.1 eV, so beside a steep edge they take in its tail.", "The rest of the states lies in shells that aren't named, such as most elements' outer s, or in no orbital, as between the atoms. Most metals' empty p shells aren't projected on, so their neighbours' counts and shares take in part of that weight.", "These states are calculated without spin–orbit coupling, which would split Ir 5d.", "The remaining notes are on the crystal's structure and ground state.", "r²SCAN can give a metal moments that are too large, or that the real one lacks, and can choose the wrong order.", "r²SCAN's large moments on Mn made several metals' volumes over 5% too large in our tests."], "caution": "The crystal's structure or ground state is in some doubt; see the notes after the results.", "structure": {"cell": {"a": 5.482, "b": 9.271, "c": 8.839}, "sites": [["Mn", "4a", 0, 0, 0], ["Mn", "4c", 0, 0.3285, 0.25], ["Mn", "8d", 0.25, 0.25, 0], ["Mn", "8g", 0.2481, 0.571, 0.25], ["Ir", "4b", 0, 0.5, 0], ["Ir", "4c", 0, 0.8202, 0.25]], "relaxed_in": "r²SCAN", "starting_structure": "a calculated one from the Alexandria database"}, "values": {"filled_shells": {"Mn 3d": {"electrons_per_atom": 5.6, "centre_eV": -3.23, "lower_mark_eV": -4.9, "upper_mark_eV": -1.2}, "Ir 5d": {"electrons_per_atom": 8.3, "centre_eV": -3.01, "lower_mark_eV": -5.1, "upper_mark_eV": -1.1}}, "states_at_the_fermi_level_per_eV_per_atom": 0.43, "mean_states_per_eV_per_atom_in_ranges_from_the_fermi_level": {"−1.5 to 0 eV": 0.74, "−0.3 to 0 eV": 0.49, "0 to 0.3 eV": 0.36, "0 to 1.5 eV": 0.82}, "shares_at_the_fermi_level_percent": {"Mn 3d": 57, "Ir 5d": 19, "the rest": 25}, "states_at_the_fermi_level_per_eV_per_atom_of_its_element": {"Mn 3d": 0.32, "Ir 5d": 0.32}}, "ground_state": {"method": "r²SCAN", "program": "our DFT code", "energy_above_hull_meV_per_atom": 9, "magnetic_order": "ferrimagnetic"}, "notes_on_the_results": {"notes": ["Within 1.5 eV of the Fermi level the density of states, per eV and atom and averaged over about 0.1 eV, is highest (1.30) at the upper end of that range. Within 1.5 eV of the Fermi level it is lowest (0.36) at +0.20 eV.", "The remaining notes are on the crystal's structure and ground state.", "The crystal's relaxation began in space group P6_3/mmc with 16 atoms in the primitive cell, and didn't keep that symmetry.", "The crystal lies 9 meV per atom above another structure of this formula, one built by analogy with a form of Re₃Ir, in space group Pm-3m.", "A non-collinear magnetic order, of which none was calculated, is likely to be lower."]}, "run_times": {"this_property": ["Our DFT code, r²SCAN single point with density of states (16 atoms, 256 k-points, 1,568-point k-mesh for the density of states, spin-polarised): 85 s on 16 vCPUs (AMD EPYC)."]}}